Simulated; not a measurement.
{"step": "SiH4* → SiH3* + H*", "covered_by": "dmap*, 3 in the cell, or 1.9 a nm²", "abbreviations": {"dmap": "1-dimethylamino-2-propoxide, C5H12NO"}, "face": "NiSi(111)", "about": "Part of a network of reactions for the thermal atomic layer deposition of NiSi on itself. The slab was cut from the crystal at rev-vdW-DF2's lattice (a = 5.156, b = 3.364, c = 5.600 Å), and is 8.2 Å thick, with its lowest 57% of atoms held and Ni and Si outermost. In rev-vdW-DF2 it had the lowest surface energy, by only 1 to 3%, of 39 endings of 9 low-index faces that aren't polar, each in its smallest cell, at chemical potentials midway between those of the film's equilibria with its two neighbouring solids. In rev-vdW-DF2's tests of this slab with Cl, CO and an adatom, a finer k-mesh than the energies' moved an energy of adsorption by up to 0.01 eV (0.8%), a wider cell (where the site was the same) by 0.009 eV (0.7%), and more held layers by 0.03 eV (2.3%), where the percentages are of those energies' mean size.", "method": "Plane-wave PAW DFT in our DFT code. rev-vdW-DF2 made the structures and vibrations, from starts that learned potentials proposed, and r²SCAN+rVV10, optB88-vdW and RPBE are single points on those structures. optB88-vdW is close kin to rev-vdW-DF2, so their agreement shows little. RPBE has no dispersion, so it binds large fragments too weakly, to the slab and to each other. A star marks what is adsorbed. Energies are electronic, with no zero-point energy unless they say so. PET-MAD ran with D3 dispersion. The slab is Ni56Si64, with its lowest 68 atoms held, in a cell of 1.54 nm² by 25 Å, with a dipole correction. Its k-mesh is 2×2 shifted for structures and 3×3 shifted for energies, which are extrapolated from a Gaussian smearing of 0.2 eV. Each energy had a search for lower electronic states. rev-vdW-DF2's also tested for a magnet, and the other methods have spin only where it found one. In a bond or a structure the slab's atoms are marked (s) and the layer's (l), and z is from the slab's highest atom under the layer alone. Atoms count as bonded within 1.22 times the sum of their covalent radii plus 0.1 Å, and hollows of different stacking aren't told apart. Wavenumbers are with the slab held still, so by the reduced mass the stretch of a bond to one of its atoms is too low, by up to about half where that atom is much the lighter. The layer is held still too, so the stretch of a heavy atom's bond to one of its light atoms can be several times too low. The layer's copies are spectators, and whatever the equation names is added to them. Every structure has that same count, which stay whole on the slab but are arranged anew, and its energy is taken against the layer alone, as its own search arranged it, which needn't be the lowest way. What is added can squeeze the spectators into the rest of a small cell, which can cost more than on a wide face at this coverage. Only a metal atom that is added, bare or in a complex, may bond to spectators, and not if one of its ligands is their like. Any other bond to one counts as another species, and so as another step. Whether such a layer would form, or last at a process's temperature, isn't tested here. Each reactant and product is at its lowest found, in a cell of its own with the whole layer. But SiH4* was sought by landing the free molecule, so a lower form may lie behind a barrier. A path may pass through such a form, and the values still count from the given one.", "the_layer_alone_in_rev-vdW-DF2": {"copies_by_their_bonds": {"N to 1 Si; O to 1 Si": 3}}, "search": "The learned potential PET-MAD began 18 scans and 40 guesses with the bonds half made, tried tops in 160 further arrangements of the spectators, and refined the lowest. DFT tried 3 of its lowest paths, and a lower one may exist. Moves between sites, of the spectators too, are taken to be faster than the step.", "known_errors": ["Against 15 barriers of small molecules on Ru, Rh, Ir and NiAl, derived from measurements (three are those of functionals that match molecular beams, one of them RPBE), the mean absolute error was 0.41 eV (46% of the mean size) in rev-vdW-DF2, 0.50 (55%) in r²SCAN+rVV10, 0.35 (39%) in optB88-vdW and 0.16 (18%) in RPBE. On average rev-vdW-DF2 put the 7 from the gas 0.56 eV (77%) too low, the 5 splittings on the surface 0.29 eV (31%) too low and the 3 recombinations 0.28 eV (22%) too high. In rev-vdW-DF2, 29 differences between them of over 0.2 eV (0.87 on average) were 58% off, and 86% had the right sign. So rev-vdW-DF2 missed our pass mark (0.2 eV and 25%, with differences under 50% off and 85% right in sign). RPBE met it. Trends between faces are barely tested. No measured case had a halogen, a precursor or a large ligand, or was on Mo or a silicide.", "That check is of clean faces. Among spectators only two values were checked, water's binding among O on Ru and CO's barrier to burning among O on Rh (with 0.44 of a layer, against the measured 0.5), and the mean absolute error was 0.18 eV (20% of the mean size) in rev-vdW-DF2, 0.33 (37%) in r²SCAN+rVV10, 0.18 (21%) in optB88-vdW and 0.27 (30%) in RPBE. These are too few for a pass.", "A lower arrangement may exist. A fragment that is no step's reactant has seldom had such a start.", "Of 161 random states and tops on covered faces, a search twice as long from another seed found one lower by over 0.1 eV for 29 (18%), by 1.12 eV at most, and only a higher one for 25. It found one for 1 of the 2 that had none.", "In 14 random cases with no spin in the narrower cells, VASP's r²SCAN+rVV10 gave the saddles' heights over their two ends within 0.008 eV of this program's on average (1.0% of their mean size), and 0.04 eV at worst."], "outcome": "The top is a saddle that was converged on DFT's forces, with a negative curvature along its mode. DFT relaxations from its two sides gave the structures before and after it. Those could stop at 0.05 eV/Å, so either may be a shelf and no true minimum.", "top_above_the_reactants_eV": {"covered": {"rev-vdW-DF2": 0.4, "r²SCAN+rVV10": 0.41, "optB88-vdW": 0.4, "RPBE": 0.69, "range": "0.29 eV, 61% of their mean size (0.01 eV without RPBE)"}, "clean": {"rev-vdW-DF2": 0.2, "r²SCAN+rVV10": 0.15, "optB88-vdW": 0.25, "RPBE": 0.25}}, "top_above_the_free_molecule_eV": {"covered": {"rev-vdW-DF2": -0.01, "r²SCAN+rVV10": -0.07, "optB88-vdW": 0.0, "RPBE": 0.78, "range": "0.85 eV, 395% of their mean size (0.07 eV without RPBE)", "signs": "differ, but only by RPBE's"}, "clean": {"rev-vdW-DF2": -0.07, "r²SCAN+rVV10": -0.13, "optB88-vdW": -0.06, "RPBE": 0.38}}, "top_above_the_products_eV": {"covered": {"rev-vdW-DF2": 1.47, "r²SCAN+rVV10": 1.72, "optB88-vdW": 1.52, "RPBE": 1.47, "range": "0.25 eV, 16% of their mean size (0.25 eV without RPBE)"}, "clean": {"rev-vdW-DF2": 1.41, "r²SCAN+rVV10": 1.59, "optB88-vdW": 1.44, "RPBE": 1.44}}, "reaction_energy_eV": {"covered": {"rev-vdW-DF2": -1.07, "r²SCAN+rVV10": -1.32, "optB88-vdW": -1.12, "RPBE": -0.78, "range": "0.54 eV, 50% of their mean size (0.25 eV without RPBE)", "signs": "agree"}, "clean": {"rev-vdW-DF2": -1.21, "r²SCAN+rVV10": -1.43, "optB88-vdW": -1.19, "RPBE": -1.19}}, "rise_of_the_top_from_the_clean_face_eV": {"rev-vdW-DF2": 0.06, "r²SCAN+rVV10": 0.06, "optB88-vdW": 0.06, "RPBE": 0.4, "range": "0.34 eV, 234% of their mean size (0.00 eV without RPBE)", "signs": "agree"}, "rates": {"about": "By transition-state theory, at kT/h over the highest in free energy of the top and the two sides, with no tunnelling, diffusion or count of equivalent paths. Where two fragments meet, a constant is per site, and is to be multiplied by both coverages. The adsorbate's atoms vibrate harmonically on a rigid slab, with imaginary modes and those under 50 cm⁻¹ raised to that, which understates the entropy of what is loosely bound. They leave out the layer's own vibrations and the entropy of its arrangements.", "°C": [200, 300, 400], "forward": {"rev-vdW-DF2_zero_point_change_to_the_top_eV": 0.04, "rev-vdW-DF2_prefactor_over_the_top_at_300_°C_per_s": "3.3e+12", "log10_rate_constant_per_s": {"rev-vdW-DF2": [7.8, 8.6, 9.2], "r²SCAN+rVV10": [7.8, 8.6, 9.2], "optB88-vdW": [7.8, 8.6, 9.2], "RPBE": [4.7, 6.1, 7.0], "range": [3.1, 2.5, 2.2], "range_without_RPBE": [0.0, 0.0, 0.0]}}, "backward": {"rev-vdW-DF2_zero_point_change_to_the_top_eV": 0.01, "rev-vdW-DF2_prefactor_over_the_top_at_300_°C_per_s": "4.0e+12", "log10_rate_constant_per_s": {"rev-vdW-DF2": [-3.2, -0.4, 1.5], "r²SCAN+rVV10": [-5.9, -2.7, -0.4], "optB88-vdW": [-3.7, -0.8, 1.2], "RPBE": [-3.2, -0.5, 1.5], "range": [2.7, 2.3, 1.9], "range_without_RPBE": [2.7, 2.3, 1.9]}}, "from_the_gas": {"about": "Of an ideal gas that is trapped at every collision, and then either leaves or takes this step, on 15 sites a nm². It assumes a free way to where the path begins, which may be a ready hole in the layer, so the real chance may be orders of magnitude lower.", "collisions_per_site_and_s_at_10_Pa": [14000.0, 13000.0, 12000.0], "log10_chance_per_collision_if_the_way_in_is_free": {"rev-vdW-DF2": [-3.6, -3.4, -3.3], "r²SCAN+rVV10": [-2.9, -2.9, -2.9], "optB88-vdW": [-3.7, -3.5, -3.4], "RPBE": [-12.0, -10.4, -9.2], "range": [9.1, 7.5, 6.3], "range_without_RPBE": [0.8, 0.6, 0.5]}}}, "in_rev-vdW-DF2": {"apart": {"SiH4*": "Si to 1 Ni and 1 Si; H to 1 Ni", "H*": "H to 1 Si", "SiH3*": "Si to 1 Si"}, "along_the_path": {"before": {"eV_against_the_top_on_the_structures_mesh": -0.21, "parting_Si1–H4_Å": 1.49, "bonded": "it lies clear of the slab"}, "top": {"eV_against_the_top_on_the_structures_mesh": 0.0, "parting_Si1–H4_Å": 1.58, "bonded": "Si to 1 Ni; H to 1 Ni"}, "after": {"eV_against_the_top_on_the_structures_mesh": -0.36, "parting_Si1–H4_Å": 3.21, "bonded": "Si to 1 Si; H to 1 Ni and 1 Si"}}, "at_the_top": {"bonds_to_the_slab_Å": {"Si1–Ni(s)": [2.7], "H4–Ni(s)": [1.63]}, "own_bonds_Å": {"Si1–H2": 1.51, "Si1–H3": 1.49, "Si1–H4": 1.58, "Si1–H5": 1.5}, "bader_charge_e": -0.06, "bader_charges_e": {"Si1": 2.49, "H2": -0.66, "H3": -0.64, "H4": -0.58, "H5": -0.67}, "work_function_eV": {"the_layer_alone": 2.56, "with_it": 2.82}, "wavenumbers_cm-1": "44i 92 145 330 375 479 677 841 912 928 1285 1620 2026 2127 2142", "to_the_nearest_spectators_Å": ["Si1–O(l) 2.79", "Si1–H(l) 2.82", "Si1–H(l) 3.12"], "structure_Å": "Si1 0.00 0.00 2.45; H2 -0.84 -0.55 3.58; H3 -0.25 1.47 2.43; H4 -0.37 -1.15 1.42; H5 1.42 -0.26 2.86; Ni(s) -0.15 -0.74 -0.14; O(l) -2.48 0.68 1.36; H(l) 1.96 2.03 2.30; H(l) 2.03 -2.25 1.71"}}, "notes": ["SiH4* is bound differently on the clean face (no bond to the slab), so the two faces' values are of unlike states.", "Some of the clean face's values are from a cell of another width.", "On the clean face, the saddle's mode hardly changes the reacting Si–H distance, so it's mainly another motion, such as a turn, a slide or an approach to the slab."], "doubts": ["Some of these results are doubtful; see the notes after them."], "notes_on_the_results": {"doubts": ["In rev-vdW-DF2 1 of 4 starts of SiH4* didn't stay as they were. The lowest of those became SiH3* + H*, 0.44 eV below the given state, which may be short-lived."]}, "run_times": ["a search for a fragment's layers with the learned potential PET-MAD (272 atoms): 9,160 s on 16 vCPUs (AMD EPYC).", "anneals by molecular dynamics, and relaxations with a learned potential, and not DFT (177 atoms): 153 s on one shared H100.", "relaxations with a learned potential, and not DFT (177 atoms): 2 s on one shared H100.", "rev-vdW-DF2 relaxation of a slab in our DFT code, 4 runs (177 atoms): 172 to 348 s each on 16 vCPUs (AMD EPYC).", "rev-vdW-DF2 single point on a slab in our DFT code, with a search for lower electronic states, 4 runs (177 to 182 atoms): 55 to 1,141 s each on 16 vCPUs (AMD EPYC, Intel Xeon).", "a search for a fragment's poses with the learned potential PET-MAD (125 atoms): 537 s on 16 vCPUs (Intel Xeon).", "a search for a step's saddles with the learned potential PET-MAD, 2 runs (125 to 182 atoms): 1,744 to 5,210 s each on 16 vCPUs (AMD EPYC, Intel Xeon).", "a search for a fragment's poses among spectators with the learned potential PET-MAD (182 atoms): 1,825 s on 16 vCPUs (Intel Xeon).", "rev-vdW-DF2 search for a saddle and its ends in our DFT code, with the learned potential PET-MAD choosing the steps (182 atoms): 2,741 s on 16 vCPUs (Intel Xeon).", "r²SCAN+rVV10 single point on a slab in our DFT code, with a search for lower electronic states, 2 runs (177 to 182 atoms): 285 to 900 s each on 16 vCPUs (AMD EPYC, Intel Xeon).", "optB88-vdW single point on a slab in our DFT code, with a search for lower electronic states, 2 runs (177 to 182 atoms): 256 to 278 s each on 16 vCPUs (Intel Xeon).", "RPBE single point on a slab in our DFT code, with a search for lower electronic states, 2 runs (177 to 182 atoms): 212 to 245 s each on 16 vCPUs (Intel Xeon).", "rev-vdW-DF2 force constants of an adsorbate by finite differences in our DFT code (182 atoms): 1,481 s on 16 vCPUs (Intel Xeon)."]}